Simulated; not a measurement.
{"formula": "Ag3TeBr2Cl6", "space_group": "C2/m", "property": "magnetic ground state among collinear orders", "method": {"name": "r²SCAN+rVV10", "program": "dft", "known_error": "On oxides and halides that come out as metals without a U in our tests, it told rightly whether a magnet has a net moment or is an antiferromagnet in 25 of 44, and gave moments to 32 of 38 that have no magnetic order. Its competing phases and elements may have used any of our builds. Put on one zero, their energies agreed within 0.13 meV per atom in nine of ten, but about one magnetic run in fifty ended in another state."}, "notes": ["The moments are spins alone, and a site's is that within a sphere whose radius is about 0.4 of its atom's shortest bond.", "A label such as Ag1 counts that element's sites, in the structure's order.", "The values with spin–orbit coupling rest on a further run, with no atom moved and the spins started along c. All the others leave it out.", "Without a U, r²SCAN+rVV10 can turn an insulating oxide or halide with moments into a metal.", "r²SCAN+rVV10 can give a metal moments that are too large, or that the real one lacks, and can choose the wrong order."], "caution": "Some of these results are doubtful; see the notes after them.", "structure": {"cell": {"a": 13.548, "b": 7.618, "c": 5.933, "beta": 93.17}, "sites": [["Ag", "2a", 0, 0, 0], ["Ag", "4f", 0.25, 0.25, 0.5], ["Te", "2d", 0, 0.5, 0.5], ["Br", "4i", 0.1727, 0, 0.2263], ["Cl", "4i", 0.3547, 0, 0.7559], ["Cl", "8j", 0.0833, 0.2563, 0.7429]], "relaxed_in": "r²SCAN+rVV10", "starting_structure": "a calculated one from the Alexandria database"}, "values": {"magnetic_order": "ferromagnetic", "kind_of_order_is_decided_in_this_method": false, "net_moment_μB_per_formula_unit": 0.44, "magnetisation_T": 0.017, "site_moments_μB": {"Ag1": 0.04, "Ag2": 0.07, "Br": 0.06}, "spin_polarisation_at_fermi_level_percent": -33, "with_spin_orbit": {"net_spin_moment_μB_per_formula_unit": 0.35}, "without_it_on_the_same_k_points": {"net_spin_moment_μB_per_formula_unit": 0.38}}, "ground_state": {"method": "r²SCAN+rVV10", "program": "dft", "energy_above_hull_meV_per_atom": 42}, "notes_on_the_results": {"notes": ["The polarisation is averaged over about 0.1 eV, and is negative since it favours the minority spin.", "The magnetic order is undecided, since the lowest states are too close to rank with confidence. One of them has no moments, and the values are for another.", "No state is clearly lower than this one, of those found from seven collinear starts. With the full k-points, and relaxed only where that promised a gain, the best other state, which has no moments, lies 0.8 meV per Ag higher. One rougher run, whose opposed spins are slight within the atomic spheres, ended level with parallel spins, and isn't counted among the other states.", "The ground state's Fermi level lies about 0.5 eV below a gap of about 1.5 eV, with 1 hole between them for every 12 atoms."]}}